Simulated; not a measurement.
{"formula": "IrPtIn2", "space_group": "P4/mmm", "property": "plasma frequency and Fermi velocity", "method": {"name": "r²SCAN", "program": "The DFT code and BoltzTraP2 26.3.1", "known_error": "In our tests on 28 metals, its plasma frequencies missed the measured ones by 13% in the median and were mostly too high, most of all in the magnets Fe and FeSn, at 1.7 and 2.6 times the measured."}, "notes": ["BoltzTraP2 interpolated the bands from 276 irreducible k-points. The sums over the Fermi surface are at 300 K, without spin–orbit coupling. The plasma frequency is Drude's, unscreened. All electrons are taken to have one mean free path λ, which isn't calculated. Correlations that make electrons heavier are left out."], "values": {"plasma_frequency_eV": 6.25, "rms_fermi_velocity_1e5_m_per_s": 10.5, "resistivity_times_mean_free_path_1e-16_ohm_m2": 13.8, "lowest_plasma_frequency_eV": 5.52, "highest_plasma_frequency_eV": 7.49, "resistivity_times_mean_free_path_along_best_axis_1e-16_ohm_m2": 10.6, "resistivity_times_mean_free_path_along_worst_axis_1e-16_ohm_m2": 16.3}, "structure": {"cell": {"a": 3.04, "c": 7.438}, "sites": [["Ir", "1a", 0, 0, 0], ["Pt", "1b", 0, 0, 0.5], ["In", "2h", 0.5, 0.5, 0.2418]], "relaxed_in": "r²SCAN", "starting_structure": "a calculated one from the Alexandria database"}, "ground_state": {"method": "r²SCAN", "program": "dft", "energy_above_hull_meV_per_atom": 135, "magnetic_order": "none"}, "notes_on_the_results": {"notes": ["The plasma frequency is 5.52 eV in the ab plane and 7.49 along c, with a root mean square of 6.25. On their own k-mesh, these sums have 0.23 states per eV and atom at the Fermi level.", "The resistivity times λ is 16.3 × 10⁻¹⁶ Ω m² in the ab plane and 10.6 along c, with a harmonic mean of 13.8."]}, "run_times": {"this_property": ["r²SCAN single point with band energies, 3 runs (4 atoms, 648 k-points): from 11 s (bands at 320 k-points) to 13 s (bands at 276 k-points) on 4 vCPUs (Intel Xeon), summing to 36 s.", "BoltzTraP2, band interpolation and Boltzmann transport, 2 runs (4 atoms, 5 bands): 9 s (115 irreducible k-points) and 12 s (276 irreducible k-points) on 4 vCPUs (Intel Xeon).", "Together these used 3.8 vCPU-minutes."]}}